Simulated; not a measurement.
{"formula": "YI2Cl", "space_group": "C2/m", "property": "spin–orbit splittings at the band edges", "method": {"name": "r²SCAN with spin–orbit coupling", "program": "dft", "known_error": "In our tests on 11 semiconductors with no atom heavier than tellurium, r²SCAN's split-off energies were typically 5% under the measured ones (in Carrier and Wei, arXiv:cond-mat/0403409), while its gaps are usually too narrow, and its spin splittings have had only one test against measurement (Sakano et al., arXiv:1205.3005)."}, "notes": ["The bands, and so the gap, were made self-consistent with spin–orbit coupling, with no atom moved.", "The crystal has an inversion, which with time reversal keeps every level twofold, so no band's spins are split.", "Coordinates of k are in the reciprocal axes of the conventional cell.", "The remaining notes are on the crystal's structure and ground state.", "The gap of a halide in r²SCAN+rVV10 is typically 25 to 35% too narrow, by our tests.", "With spin–orbit coupling a gap in r²SCAN+rVV10 is usually too narrow, so it needn't be nearer the real one than the gap without."], "structure": {"cell": {"a": 7.493, "b": 12.345, "c": 7.291, "beta": 108.68}, "sites": [["Y", "4g", 0, 0.1608, 0], ["I", "8j", 0.2491, 0.1687, 0.7462], ["Cl", "4i", 0.1931, 0, 0.2131]], "relaxed_in": "r²SCAN+rVV10", "starting_structure": "a calculated one from the Open Quantum Materials Database"}, "values": {"r²SCAN_gap_without_the_coupling_eV": 3.16, "r²SCAN_gap_with_the_coupling_eV": 3.03, "valence_top_at": "zone-boundary point k = (0, 1, 0)", "conduction_bottom_at": "zone-boundary point k = (0.5, 0.5, −0.5)", "valence_spin_splitting_meV": 0, "valence_spin_splitting_coefficient_α_eV_Å": 0, "conduction_spin_splitting_meV": 0, "conduction_spin_splitting_coefficient_α_eV_Å": 0}, "ground_state": {"method": "r²SCAN+rVV10", "program": "dft", "energy_above_hull_meV_per_atom": 26, "magnetic_order": "none"}, "notes_on_the_results": {"notes": ["Without the coupling, neither edge is a threefold level that lies clear of the other bands, so no split-off energy is given."]}, "run_times": {"this_property": ["r²SCAN single point, 2 runs (8 atoms): 9 s (30 k-points) and 17 s (5×5×5 k-mesh) on 4 vCPUs (Intel Xeon).", "r²SCAN single point with band energies, 2 runs (8 atoms, 30 k-points): 19 s (bands at 13 k-points) and 28 s (bands at 78 k-points) on 4 vCPUs (Intel Xeon).", "r²SCAN+SOC single point with band energies (8 atoms, 30 k-points, with a search for the band edges over many further k-points): 8 s on 16 vCPUs (AMD EPYC).", "Together these used 7.0 vCPU-minutes."]}}